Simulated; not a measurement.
{"formula": "Ca3Ni7Ga2", "space_group": "R-3m", "property": "Bader charges", "method": {"name": "r²SCAN, with Bader's analysis of the density", "program": "our DFT code", "known_error": "In our tests on over 100 crystals, our DFT code's and VASP's mean charges of an element differed by 0.01 e in the median, and by about 0.3 e at most, in perchlorates, where our DFT code's match a calculation with all the electrons."}, "notes": ["Sites are numbered by element in the order of the structure's list, and are given only where an element's atoms differ by 0.05 e or more.", "A Bader charge is not an oxidation state: in a salt it's usually smaller, and in an alloy it also counts how the atoms share the space.", "Our own script averages the atoms' charges, and gives any maximum of the density on a bond between two like atoms of a non-metal or metalloid to those atoms.", "Electrons between the atoms, as in an electride, count as an atom's unless the density has a maximum there."], "values": {"mean_charges_e": {"Ca": 1.3, "Ni": -0.57, "Ga": 0.05}, "charges_of_unlike_sites_e": {"Ca1": 1.33, "Ca2": 1.28}, "mean_basin_volumes_Å3": {"Ca": 12.8, "Ni": 16.1, "Ga": 14.2}}, "structure": {"cell": {"a": 5.157, "c": 23.402}, "sites": [["Ca", "3a", 0, 0, 0], ["Ca", "6c", 0, 0, 0.1409], ["Ni", "3b", 0, 0, 0.5], ["Ni", "18h", 0.1628, 0.8372, 0.4142], ["Ga", "6c", 0, 0, 0.3316]], "relaxed_in": "r²SCAN", "starting_structure": "a calculated one from the Alexandria database"}, "ground_state": {"method": "r²SCAN", "program": "our DFT code", "energy_above_hull_meV_per_atom": 9, "magnetic_order": "none"}, "run_times": {"this_property": ["Our DFT code, r²SCAN single point with Bader charges (12 atoms, 500 k-points): 43 s on 4 vCPUs (Intel Xeon)."]}}